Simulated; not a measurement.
{"formula": "TlPHS3", "space_group": "C2/m", "property": "spin–orbit splittings at the band edges", "method": {"name": "r²SCAN with spin–orbit coupling", "program": "dft", "known_error": "In our tests on 11 semiconductors with no atom heavier than tellurium, r²SCAN's split-off energies were typically 5% under the measured ones (in Carrier and Wei, arXiv:cond-mat/0403409), while its gaps are usually too narrow, and its spin splittings have had only one test against measurement (Sakano et al., arXiv:1205.3005)."}, "notes": ["The bands, and so the gap, were made self-consistent with spin–orbit coupling, with no atom moved.", "The crystal has an inversion, which with time reversal keeps every level twofold, so no band's spins are split.", "Coordinates of k are in the reciprocal axes of the conventional cell.", "The remaining notes are on the crystal's structure and ground state.", "The gap in r²SCAN is typically 20 to 30% too narrow, by our tests."], "structure": {"cell": {"a": 12.066, "b": 7.003, "c": 6.613, "beta": 105.9}, "sites": [["Tl", "4i", 0.2075, 0, 0.7043], ["P", "4i", 0.4722, 0, 0.3224], ["H", "4g", 0, 0.2699, 0], ["S", "4i", 0.3016, 0, 0.2188], ["S", "8j", 0.0512, 0.2578, 0.2563]], "relaxed_in": "r²SCAN", "starting_structure": "a calculated one from the Alexandria database"}, "values": {"r²SCAN_gap_without_the_coupling_eV": 2.45, "r²SCAN_gap_with_the_coupling_eV": 2.44, "valence_top_at": "zone-boundary point k = (0, 0, 0.5)", "conduction_bottom_at": "Γ", "valence_spin_splitting_meV": 0, "valence_spin_splitting_coefficient_α_eV_Å": 0, "conduction_spin_splitting_meV": 0, "conduction_spin_splitting_coefficient_α_eV_Å": 0}, "ground_state": {"method": "r²SCAN", "program": "dft", "energy_above_hull_meV_per_atom": 9, "magnetic_order": "none"}, "notes_on_the_results": {"notes": ["Without the coupling, neither edge is a threefold level that lies clear of the other bands, so no split-off energy is given."]}, "run_times": {"this_property": ["r²SCAN+SOC single point with band energies (12 atoms, 48 k-points, with a search for the band edges over many further k-points): 14 s on 16 vCPUs (Intel Xeon)."]}}